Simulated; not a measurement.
{"formula": "Ca2ScGaSe5", "space_group": "Cmc2_1", "property": "spin–orbit splittings at the band edges", "method": {"name": "r²SCAN with spin–orbit coupling", "program": "dft", "known_error": "In our tests on 11 semiconductors with no atom heavier than tellurium, r²SCAN's split-off energies were typically 5% under the measured ones (in Carrier and Wei, arXiv:cond-mat/0403409), while its gaps are usually too narrow, and its spin splittings have had only one test against measurement (Sakano et al., arXiv:1205.3005)."}, "notes": ["The bands, and so the gap, were made self-consistent with spin–orbit coupling, with no atom moved.", "Coordinates of k are in the reciprocal axes of the conventional cell.", "The remaining notes are on the crystal's structure and ground state.", "The gap in r²SCAN is typically 20 to 30% too narrow, by our tests."], "structure": {"cell": {"a": 3.924, "b": 17.769, "c": 12.481}, "sites": [["Ca", "4a", 0, 0.1169, 0], ["Ca", "4a", 0, 0.1285, 0.3555], ["Sc", "4a", 0, 0.209, 0.6496], ["Ga", "4a", 0, 0.441, 0.2432], ["Se", "4a", 0, 0.0479, 0.6297], ["Se", "4a", 0, 0.2899, 0.0036], ["Se", "4a", 0, 0.3104, 0.3045], ["Se", "4a", 0, 0.3559, 0.673], ["Se", "4a", 0, 0.4973, 0.9082]], "relaxed_in": "r²SCAN", "starting_structure": "a calculated one from the Alexandria database"}, "values": {"r²SCAN_gap_without_the_coupling_eV": 1.71, "r²SCAN_gap_with_the_coupling_eV": 1.63, "valence_top_at": "Γ", "conduction_bottom_at": "zone-boundary point k = (0, 1, 0)", "valence_split_off_energy_eV": 0.31, "valence_spin_splitting_meV": 0, "valence_spin_splitting_coefficient_α_eV_Å": 0.11, "conduction_spin_splitting_meV": 0, "conduction_spin_splitting_coefficient_α_eV_Å": "under 0.05"}, "ground_state": {"method": "r²SCAN", "program": "dft", "energy_above_hull_meV_per_atom": 36, "magnetic_order": "none"}, "notes_on_the_results": {"notes": ["Without the coupling, the valence edge at Γ has three levels within 101 meV. With it, the second pair of levels there lies 42 meV lower than the first, and the third 336 meV lower. That fits one threefold level which the crystal field has split, with a split-off energy of 307 meV, though the levels' orbitals weren't examined.", "Without the coupling, the conduction edge isn't a threefold level that lies clear of the other bands, so it gets no split-off energy.", "Spins at the valence edge: the band's two branches lie within 1 meV of each other. Near Γ they part by 2αk, with a linear coefficient α of 0.11 eV Å along [0 1 0], under 0.05 along [1 0 0], and next to nothing at right angles to both. The spins keep mostly to one axis, along [1 0 0]. Their component along it makes up 93% of their squared length, with each direction of k weighted by its splitting squared. But the spin–orbit field that splits the branches keeps less to one axis than the spins do, since they follow it more fully along some axes than along others. The field's share, which is the largest α² over the sum of α² along α's three principal axes, is 90%, and counts as the overall share. Rashba's pattern makes up 25% of the spins' squared length, with the same weights.", "Spins at the conduction edge: the band's two branches lie within 1 meV of each other. Near the zone-boundary point k = (0, 1, 0) they have no splitting that is linear in k, or one with a coefficient under 0.05 eV Å. The fit gives about 0.018, which is too small to be resolved here."]}, "run_times": {"this_property": ["r²SCAN+SOC single point with band energies (18 atoms, 24 k-points, with a search for the band edges over many further k-points): 2.0 min on 16 vCPUs (AMD EPYC)."]}}